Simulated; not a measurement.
{"formula": "SrBi4S7", "space_group": "Cm", "property": "band gap", "method": {"name": "HSE06, without phonons or spin–orbit coupling, but for the values that name the coupling", "program": "dft", "known_error": "In our tests on 56 compounds of Tl, Pb or Bi, HSE06 without spin–orbit coupling missed the measured gap by 0.5 eV on average, and was usually too wide."}, "notes": ["HSE06's band edges were sought on its k-mesh, at points where the ground state's bands lie at or near their edges, and where its own levels pointed to a narrower gap. So a place that symmetry doesn't fix is usually taken from those bands, and is only rough.", "The change that spin–orbit coupling makes to the gap is from HSE06 made self-consistent with it.", "In our tests on 16 gaps under 4 eV, HSE06 with the coupling was 0.2 eV narrower than measured on average, and it can be 1 eV narrower in an ionic crystal.", "Coordinates of k are in the reciprocal axes of the conventional cell."], "structure": {"cell": {"a": 13.95, "b": 4.025, "c": 11.572, "beta": 102.98}, "sites": [["Sr", "2a", 0, 0, 0], ["Bi", "2a", 0.1485, 0, 0.4674], ["Bi", "2a", 0.2497, 0, 0.8687], ["Bi", "2a", 0.4378, 0, 0.5933], ["Bi", "2a", 0.7695, 0, 0.198], ["S", "2a", 0.0708, 0, 0.6774], ["S", "2a", 0.1468, 0, 0.2313], ["S", "2a", 0.3769, 0, 0.0832], ["S", "2a", 0.5137, 0, 0.4023], ["S", "2a", 0.6483, 0, 0.9776], ["S", "2a", 0.808, 0, 0.4601], ["S", "2a", 0.8453, 0, 0.7809]], "relaxed_in": "r²SCAN+rVV10", "starting_structure": "a calculated one from the Alexandria database"}, "values": {"band_gap_eV": 1.62, "gap_type": "indirect", "valence_top_at": "near k = (1, 0.25, 0)", "conduction_bottom_at": "zone-boundary point k = (1, 0, 0)", "least_direct_gap_eV": 1.81, "least_direct_gap_at": "zone-boundary point k = (1, 0, −0.5)", "band_gap_with_spin_orbit_eV": 1.03, "least_direct_gap_with_spin_orbit_eV": 1.23}, "ground_state": {"method": "r²SCAN+rVV10", "program": "dft", "energy_above_hull_meV_per_atom": 36, "band_gap_eV": 1.29, "band_gap_with_spin_orbit_eV": 0.74, "magnetic_order": "none"}, "run_times": {"this_property": ["HSE06 single point with band energies, 2 runs (12 atoms, bands at 4 k-points): 21 s (16 k-points) and 47 s (60 k-points) on 16 vCPUs (AMD EPYC).", "HSE06+SOC single point with band energies (12 atoms, 16 k-points, bands at 4 k-points): 3.4 min on 16 vCPUs (AMD EPYC).", "Together these used 72 vCPU-minutes."]}}